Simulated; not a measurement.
{"material": "CuZn(110) on BaO-ended BaSnO₃(001) (cubic perovskite structure)", "family": "metal films on oxides and halides", "design": {"metal": "CuZn(110)", "substrate": "BaSnO3(001):BaO"}, "interface": "CuZn(110) on BaO-ended BaSnO₃(001) (cubic perovskite structure)", "metal_structure": "caesium chloride", "model": "A clean film on a clean face, at 0 K. It is strained to a common cell with at least six of its atoms to a layer, and never to a smaller one or a multiple of that, even where the two lattices match, so it usually meets the face at many different sites. The work of adhesion is the work to part them, or twice the metal's surface energy if that is less. The contact angle follows from it by the Young–Dupré equation.", "method": "r²SCAN+rVV10 with PAW at 450 eV, in the DFT code. The learned potential PET-MAD searched for the face's reconstruction and the film's placing, and DFT relaxed the lowest that it found, with the ceramic's lower half held and the film's outer layers rigid. There is no dipole correction. Each material's crystal and surface energy, and an insulator's band edges, were calculated once beforehand, and aren't among this design's timed runs.", "check_against_measurements": {"summary": "The work of adhesion was compared with published wetting, mostly read at second hand (Harding 1970, Ogino 1973, Li 1992, Gladkikh 2015, and others). Nearly all is of liquid drops, whose works were divided by 0.78, the median ratio of the liquids' measured tensions to the calculated surface energies. On 46 pairs, changes were 0.73 J/m² off, against 0.84 for predicting none, but changes of substrate alone were no better than predicting none, and Fe, Co and Ni on silica came out about 1 J/m² too low. So the least change is supported only for a change of metal. A single contact angle, fitted to all pairs, does better, at 0.60. Pairs that reacted in the laboratory were left out, though some are allowed here, such as Ti on MgO. The angle was not scored, and the height and the barrier are unchecked. Three pairs that were found later, on Y₂O₃ and BaTiO₃, were missed by 0.4 to 0.6 J/m², and leave those figures nearly as they are. Only 16 of the listed crystals were compared, so the rest are unchecked, as are films of Sb, Bi and compounds.", "properties": {"work of adhesion": {"bar": "missed, with an error in a change of 0.73 J/m² where at most 0.45 was allowed, and 73% of signs right where 80% were needed", "least_change_taken_as_resolved": "0.8 J/m²"}}, "failed": {"a work of adhesion's change between two substrates": "an error in a change of 0.68 J/m², against a bar of 0.45 and 0.60 for predicting no change"}}, "warnings": ["A barrier below about 1 eV may be no barrier at all, since r²SCAN's Fermi level stops near its own conduction edge, which lies up to 0.8 eV below HSE06's.", "The film is perfectly ordered, and none of its elements is let gather at a face. Its contact angle is only formal."], "caution": "Some of these results are doubtful; see the notes after them.", "work_of_adhesion_J_per_m2": 0.75, "work_to_part_J_per_m2": 0.75, "work_to_part_before_sides_relax_J_per_m2": 1.21, "work_to_part_by_PET_MAD_J_per_m2": 0.64, "given_back_as_sides_relax_J_per_m2": {"film": 0.36, "ceramic": 0.09}, "contact_angle_degrees": 122, "metal_surface_energy_J_per_m2": 1.61, "ceramic_surface_energy_mean_of_both_faces_J_per_m2": 1.4, "first_layer_above_highest_ceramic_atom_angstrom": 2.81, "first_layer_to_nearest_ceramic_atom": {"Cu–Ba": {"least_angstrom": 3.54, "mean_angstrom": 3.7, "film_atoms": 6, "film_atoms_near_the_least": 6, "near_means_within_angstrom": 0.35}, "Cu–O": {"least_angstrom": 3.62, "mean_angstrom": 3.69, "film_atoms": 6, "film_atoms_near_the_least": 6, "near_means_within_angstrom": 0.35}, "Cu–Sn": {"least_angstrom": 5.48, "mean_angstrom": 5.58, "film_atoms": 6, "film_atoms_near_the_least": 6, "near_means_within_angstrom": 0.35}, "Zn–Ba": {"least_angstrom": 3.26, "mean_angstrom": 3.36, "film_atoms": 6, "film_atoms_near_the_least": 6, "near_means_within_angstrom": 0.35}, "Zn–O": {"least_angstrom": 1.97, "mean_angstrom": 2.95, "film_atoms": 6, "film_atoms_near_the_least": 3, "near_means_within_angstrom": 0.35}, "Zn–Sn": {"least_angstrom": 4.08, "mean_angstrom": 4.91, "film_atoms": 6, "film_atoms_near_the_least": 3, "near_means_within_angstrom": 0.35}}, "in_the_top_angstrom_of_a_cell_of_the_bare_face": "1 O and 1 Ba", "area_angstrom2": 67.8, "film_principal_strains": [0.002, -0.0553], "angle_as_laid_between_film_shortest_in_plane_bond_and_face_shortest_repeat_degrees": 8.1, "k_mesh": [4, 2, 1], "electron_barrier_with_HSE06_edges_eV": -0.17, "ceramic_HSE06_gap_on_its_mesh_eV": 2.64, "barrier_range_over_the_middle_atoms_eV": 0.6, "barrier_definition": "The bulk's HSE06 conduction edge, lined up on the electrostatic potential at the slab's middle atoms, less the slab's r²SCAN+rVV10 Fermi level. The range is the span of those atoms' line-ups. That span is between single sites of a thin, relaxed slab, and isn't the mean's error. In 173 test designs the innermost atoms alone moved the mean by at most about 0.25 eV.", "bulk_HSE06_and_r2SCAN_edges_seconds_on_16_CPUs": 5, "crystals": ["CuZn is indexed in Pm-3m, with a = 2.906 Å, as DFT relaxed it. It started from the Crystallography Open Database's entry 9008814, which PET-MAD relaxed first."], "structure_relaxed_by_PET_MAD": {"cell_angstrom": [[4.118, 4.118, 0.0], [-8.237, 8.237, 0.0], [0.0, 0.0, 26.548]], "elements": ["Ba", "Ba", "Ba", "Ba", "O", "O", "O", "O", "Sn", "Sn", "Sn", "Sn", "O", "O", "O", "O", "O", "O", "O", "O", "Ba", "Ba", "Ba", "Ba", "O", "O", "O", "O", "Sn", "Sn", "Sn", "Sn", "O", "O", "O", "O", "O", "O", "O", "O", "Zn", "Zn", "Zn", "Zn", "Zn", "Zn", "Cu", "Cu", "Cu", "Cu", "Cu", "Cu", "Zn", "Zn", "Zn", "Zn", "Zn", "Zn", "Cu", "Cu", "Cu", "Cu", "Cu", "Cu", "Zn", "Zn", "Zn", "Zn", "Zn", "Zn", "Cu", "Cu", "Cu", "Cu", "Cu", "Cu", "Zn", "Zn", "Zn", "Zn", "Zn", "Zn", "Cu", "Cu", "Cu", "Cu", "Cu", "Cu"], "positions_angstrom": [[-4.121, 4.114, 11.456], [-4.052, 8.174, 11.556], [0.004, 0.005, 11.589], [-0.063, 4.185, 11.555], [1.978, 6.255, 11.791], [-2.051, 6.183, 11.596], [-1.979, 10.212, 11.793], [-6.175, 10.296, 11.761], [-2.061, 2.062, 9.604], [-2.058, 6.178, 9.582], [-6.174, 6.175, 9.604], [2.061, 2.061, 9.632], [0.02, 6.164, 9.589], [-4.136, 6.189, 9.595], [-4.114, 10.306, 9.709], [-0.001, 2.05, 9.71], [-2.045, 4.099, 9.594], [-2.07, 8.256, 9.591], [-6.182, 8.234, 9.71], [2.072, 4.121, 9.709], [-4.118, 4.118, 7.528], [-4.118, 8.237, 7.528], [0.0, 0.0, 7.528], [-0.0, 4.118, 7.528], [-2.059, 2.059, 7.528], [-2.059, 6.178, 7.528], [-6.178, 6.178, 7.528], [2.059, 2.059, 7.528], [2.059, 6.177, 5.517], [-2.059, 6.177, 5.517], [-2.059, 10.295, 5.517], [-6.177, 10.295, 5.517], [0.0, 6.177, 5.5], [-4.118, 6.177, 5.5], [-4.118, 10.296, 5.5], [0.0, 2.059, 5.5], [-2.059, 4.118, 5.5], [-2.059, 8.236, 5.5], [-6.177, 8.236, 5.5], [2.06, 4.118, 5.5], [-1.691, 9.941, 13.75], [1.704, 6.536, 13.748], [-4.156, 12.307, 14.884], [0.704, 11.53, 14.803], [3.312, 8.94, 14.807], [-2.043, 14.425, 13.69], [-1.694, 12.19, 14.88], [0.824, 9.042, 14.825], [3.956, 6.535, 14.881], [-3.951, 9.847, 14.89], [-0.906, 7.332, 14.832], [1.623, 4.278, 14.89], [-2.809, 10.992, 16.864], [-0.035, 8.201, 16.989], [2.76, 5.42, 16.864], [-0.668, 12.96, 16.994], [2.03, 10.259, 16.823], [4.725, 7.569, 16.993], [-0.421, 10.554, 16.863], [2.317, 7.805, 16.854], [-3.037, 13.433, 16.858], [-2.38, 8.601, 16.8], [0.375, 5.857, 16.801], [-5.256, 11.212, 16.873], [-1.409, 9.577, 18.992], [1.337, 6.832, 18.992], [-4.154, 12.323, 18.992], [0.65, 11.636, 18.992], [3.396, 8.891, 18.992], [-2.095, 14.382, 18.992], [-1.752, 11.98, 18.992], [0.994, 9.234, 18.992], [3.739, 6.488, 18.992], [-3.811, 9.92, 18.992], [-1.066, 7.175, 18.992], [1.68, 4.429, 18.992], [-2.782, 10.95, 21.047], [-0.036, 8.204, 21.047], [2.71, 5.459, 21.047], [-0.722, 13.009, 21.047], [2.023, 10.264, 21.047], [4.769, 7.518, 21.047], [-0.379, 10.607, 21.048], [2.366, 7.861, 21.048], [-3.125, 13.352, 21.048], [-2.438, 8.548, 21.048], [0.307, 5.802, 21.048], [-5.184, 11.293, 21.048]]}, "structure_relaxed_by_DFT": {"cell_angstrom": [[4.118, 4.118, 0.0], [-8.237, 8.237, 0.0], [0.0, 0.0, 26.548]], "elements": ["Ba", "Ba", "Ba", "Ba", "O", "O", "O", "O", "Sn", "Sn", "Sn", "Sn", "O", "O", "O", "O", "O", "O", "O", "O", "Ba", "Ba", "Ba", "Ba", "O", "O", "O", "O", "Sn", "Sn", "Sn", "Sn", "O", "O", "O", "O", "O", "O", "O", "O", "Zn", "Zn", "Zn", "Zn", "Zn", "Zn", "Cu", "Cu", "Cu", "Cu", "Cu", "Cu", "Zn", "Zn", "Zn", "Zn", "Zn", "Zn", "Cu", "Cu", "Cu", "Cu", "Cu", "Cu", "Zn", "Zn", "Zn", "Zn", "Zn", "Zn", "Cu", "Cu", "Cu", "Cu", "Cu", "Cu", "Zn", "Zn", "Zn", "Zn", "Zn", "Zn", "Cu", "Cu", "Cu", "Cu", "Cu", "Cu"], "positions_angstrom": [[-4.116, 4.121, 11.458], [-4.046, 8.172, 11.556], [0.007, 0.007, 11.586], [-0.065, 4.191, 11.555], [1.978, 6.258, 11.76], [-2.055, 6.182, 11.571], [-1.978, 10.215, 11.759], [-6.176, 10.298, 11.74], [-2.061, 2.064, 9.61], [-2.057, 6.18, 9.573], [-6.173, 6.176, 9.61], [2.062, 2.062, 9.631], [0.019, 6.168, 9.571], [-4.134, 6.191, 9.573], [-4.115, 10.308, 9.687], [-0.0, 2.054, 9.688], [-2.046, 4.102, 9.573], [-2.069, 8.256, 9.57], [-6.183, 8.237, 9.688], [2.071, 4.122, 9.687], [-4.118, 4.118, 7.528], [-4.118, 8.237, 7.528], [0.0, 0.0, 7.528], [0.0, 4.118, 7.528], [-2.059, 2.059, 7.528], [-2.059, 6.178, 7.528], [-6.178, 6.178, 7.528], [2.059, 2.059, 7.528], [2.059, 6.177, 5.517], [-2.059, 6.177, 5.517], [-2.059, 10.295, 5.517], [-6.177, 10.295, 5.517], [0.0, 6.177, 5.5], [-4.118, 6.177, 5.5], [-4.118, 10.296, 5.5], [0.0, 2.059, 5.5], [-2.059, 4.118, 5.5], [-2.059, 8.236, 5.5], [-6.177, 8.236, 5.5], [2.06, 4.118, 5.5], [-1.663, 9.924, 13.78], [1.685, 6.571, 13.78], [-4.172, 12.299, 14.841], [0.686, 11.54, 14.763], [3.307, 8.922, 14.764], [-2.038, 14.434, 13.707], [-1.717, 12.184, 14.886], [0.818, 9.051, 14.808], [3.947, 6.517, 14.886], [-3.941, 9.855, 14.888], [-0.915, 7.321, 14.811], [1.621, 4.294, 14.888], [-2.834, 11.005, 16.838], [-0.038, 8.199, 16.964], [2.769, 5.401, 16.839], [-0.649, 12.939, 16.967], [2.021, 10.256, 16.764], [4.702, 7.587, 16.967], [-0.449, 10.537, 16.784], [2.3, 7.785, 16.779], [-3.022, 13.451, 16.794], [-2.367, 8.616, 16.72], [0.382, 5.87, 16.721], [-5.284, 11.188, 16.811], [-1.408, 9.574, 18.948], [1.337, 6.828, 18.948], [-4.154, 12.319, 18.948], [0.651, 11.633, 18.948], [3.396, 8.887, 18.948], [-2.095, 14.378, 18.948], [-1.752, 11.976, 18.948], [0.994, 9.23, 18.948], [3.74, 6.485, 18.948], [-3.811, 9.917, 18.948], [-1.065, 7.171, 18.948], [1.68, 4.426, 18.948], [-2.781, 10.946, 21.003], [-0.036, 8.201, 21.003], [2.71, 5.455, 21.003], [-0.722, 13.005, 21.003], [2.023, 10.26, 21.003], [4.769, 7.514, 21.003], [-0.379, 10.603, 21.003], [2.367, 7.858, 21.003], [-3.124, 13.349, 21.003], [-2.438, 8.544, 21.003], [0.308, 5.798, 21.003], [-5.183, 11.29, 21.003]]}, "notes_on_the_results": {"known_limit": "The work to part is the strained film's, while the metal's surface energy is the unstrained one. The contact angle, the cap on the work of adhesion and any interface energy therefore mix the two, and may be biased where the strain changes the film's area by over 5%, as it does in this cell. The size of that bias wasn't calculated. The size of a negative barrier is unsure. Such a value says only that this method finds no barrier, with r²SCAN+rVV10's Fermi level above even HSE06's bulk conduction edge. On this face the value doesn't converge with the slab's thickness, as the ceramic's edge slopes right through the slab, perhaps because the film charges its tin-ended far face. ", "warnings": ["The first layer has been pulled out of shape. For 3 of its 6 Zn, the nearest atom of the film's other layers is 3.29 to 3.34 Å away, against 2.52 Å as it was laid. Parting the film just behind that layer wasn't calculated."]}, "run_times": ["search of a film's placings with PET-MAD (88 atoms): 86 s on 16 vCPUs (AMD EPYC).", "r²SCAN+rVV10 relaxation of a slab, 5 runs (40 to 88 atoms): 36 to 506 s each on 16 vCPUs (AMD EPYC, Intel Xeon).", "r²SCAN+rVV10 levels of a slab (88 atoms): 42 s on 16 vCPUs (AMD EPYC)."]}